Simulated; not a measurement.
{"property": "binding energies and charge levels of a defect pair", "host": "rutile SnO₂", "formula": "SnO2", "space_group": "P4_2/mnm", "defect": "Ga on a site of Sn next to an interstitial H", "symbol": "Ga_Sn–H_i", "method": "The defects' values and the gaps are calculated by DFT, and not measured. The main ones are the hybrid HSE06's, with PBE0's and r²SCAN's beside them where those were obtained. The program is the DFT code, a plane-wave PAW code, at 420 eV, with one mean-value k-point in each supercell. In every functional the cell is held at r²SCAN's lattice, and the host's sites and the distances between them are r²SCAN's. At each charge r²SCAN relaxed many starts in the small cell (sites, bonds made or broken, spins and random moves), and the best of those in the main cell. HSE06 then relaxed the best few at the charges that might be stable, with further starts where a carrier might settle on one atom. PBE0, whose gap is wider, relaxed HSE06's lowest states again. Charged cells have Kumagai and Oba's correction (Phys. Rev. B 89, 195205), by our own code, with the static permittivity. Band edges are the perfect crystal's in the same functional, a hybrid's from a coarse mesh plus r²SCAN's change to a fine one, and they aren't shifted to the measured gap. As a check of the size, r²SCAN's lowest structures were relaxed again in the large cell. There is no spin–orbit coupling, dispersion term or vibrational energy. Each run's spin is collinear and fixed. Open shells with no net spin were tried only on dangling bonds in a covalent crystal, or where some moments had turned over by themselves. Holes on separate anions were mostly tried only with parallel spins, so their net spin is undecided.", "known_error": "Against 60 measured levels of pairs, most of them in Si and none a deep one in an oxide, this method's HSE06 missed by 0.09 eV on average and by at most 0.42, so close levels or spins may be in the wrong order, and 14 of the 60 came out metastable or at or beyond a band's edge. Against 18 measured binding energies HSE06 missed by 0.21 eV on average and by at most 0.74, nearly always binding too strongly. Other functionals' values weren't checked against measurements. Levels in wide-gap oxides and nitrides are probably less sure, since they move with the share of exact exchange. The large cell moved about 95% of r²SCAN's levels and bindings by 0.09 eV or less, though it tends to move a layered host's further. Searching 61 defects again, with three times the random moves, found a lower state in HSE06 for 5 of them, by 0.2 to 0.5 eV, and at 7 of 183 stable charges.", "definitions": "The two parts are nearest neighbours of their kinds of site, and an interstitial lies beside its partner or on an atom beside it. A binding energy is the separate parts' energy less the pair's, so it's positive where they attract. At a fixed charge the parts share it in the cheapest way that their counted states allow, which may leave a hole (h⁺) or an electron (e⁻) to the crystal. At a given Fermi level each has its own stable charge, and electrons come and go at that level. A neutral defect is the lowest of its neutral state and its charged ones with their carriers given to the crystal, at the band's edge or self-trapped. Each charge has the lowest sites, shape and spin that were found for it, so a level may join states on unlike sites. Levels are thermodynamic. Stable charges, structures and unlabelled values are HSE06's. A level at or just beyond an edge is of a localised state, and may lie inside the real gap, above all where HSE06's is too narrow. Another functional's values are for the same charges, from its own valence band, and may lie outside its own gap. They're left out where no such state was obtained in it, or its lowest isn't counted. A state isn't counted if a carrier has over 30% of its weight spread on the far half of the atoms, so shallow, hydrogen-like levels are missing, and such a donor or acceptor shows as charged across the gap. Nor is one in which the host breaks down at an extreme charge, by joining its anions with more holes than the parts bring or by further atoms leaving their sites, though most that have a milder charge's shape do count, as do most pairs with v_O at +2. Such states weren't searched in full. A state's energy is its cell's less the perfect cell's, with its electrons exchanged at the valence band's top and no reservoir for its atoms. Its nearest atoms are in Å from its middle. An atom's moment is the spin in its share of the cell, which can be a neighbour's dangling bond's. A small v is a vacancy.", "notes_with_values_in_HSE06_unless_they_name_another_method": [], "band_gap_eV": {"HSE06": 2.84, "PBE0": 3.55, "r2SCAN": 1.77}, "binding_energies": {"at_fixed_charge": [{"reaction": "Ga_Sn(0) + H_i(+1) → Ga_Sn–H_i(+1)", "binding_eV": {"HSE06": 0.38, "PBE0": 0.38}}, {"reaction": "Ga_Sn(-1) + H_i(+1) → Ga_Sn–H_i(0)", "binding_eV": {"HSE06": 0.8, "PBE0": 0.8, "r2SCAN": 0.79, "r2SCAN_in_the_large_cell": 0.81}}], "by_fermi_level_in_HSE06": [{"fermi_level": "the valence band's top", "reaction": "Ga_Sn(+1) + H_i(+1) + e⁻ → Ga_Sn–H_i(+1)", "binding_eV": {"HSE06": 0.02}}, {"fermi_level": "mid-gap", "reaction": "Ga_Sn(-1) + H_i(+1) → Ga_Sn–H_i(0)", "binding_eV": {"HSE06": 0.8}}, {"fermi_level": "the conduction band's bottom", "reaction": "Ga_Sn(-1) + H_i(+1) → Ga_Sn–H_i(0)", "binding_eV": {"HSE06": 0.8}}], "between_neutral_defects_in_HSE06": {"binding_eV": {"HSE06": 2.95}, "with_their_carriers_in_the_crystal": ["H_i(+1)"]}}, "stable_charges_in_HSE06": [1, 0], "charge_transition_levels": [{"transition": "(+1/0)", "above_valence_band_eV": {"HSE06": 0.27, "PBE0": 0.66}, "below_conduction_band_in_HSE06_eV": 2.57}], "parts_alone": {"Ga_Sn": {"stable_charges_in_HSE06": [1, 0, -1], "charge_transition_levels": [{"transition": "(+1/0)", "above_valence_band_eV": {"HSE06": 0.36, "PBE0": 0.75}, "below_conduction_band_in_HSE06_eV": 2.48}, {"transition": "(0/-1)", "above_valence_band_eV": {"HSE06": 0.68, "PBE0": 1.08, "r2SCAN": 0.15, "r2SCAN_in_the_large_cell": 0.14}, "below_conduction_band_in_HSE06_eV": 2.16}]}, "H_i": {"stable_charges_in_HSE06": [1], "charge_transition_levels": []}}, "states": [{"method": "HSE06", "charge": 2, "stable_for_fermi_levels_eV": null, "net_spin_μB": 2, "structure": "One Ga lies 0.42 Å from a 6-fold site of Sn, with 6 O at 1.87 to 2.27 Å. One H lies between the sites, with 1 O at 0.98 Å. Those two atoms are 2.50 Å apart. Its largest moments, in μB, are 0.91 on O and 0.91 on O.", "energy_eV": {"HSE06": 2228.087}, "of_which_Kumagai_Oba_correction_eV": 0.454}, {"method": "HSE06", "charge": 1, "stable_for_fermi_levels_eV": [0.0, 0.27], "net_spin_μB": 1, "structure": "One Ga lies 0.31 Å from a 6-fold site of Sn, with 6 O at 1.88 to 2.25 Å and 1 H at 2.43 Å. One H lies between the sites, with 1 O at 0.98 Å. Those two atoms are 2.43 Å apart. Its largest moments, in μB, are 0.91 on O.", "energy_eV": {"HSE06": 2228.089}, "of_which_Kumagai_Oba_correction_eV": 0.071, "nearest_atoms": ["Ga 1.19 -0.23 0.03", "H -1.19 0.23 -0.03", "O -0.64 1.03 -0.09", "O 2.37 -1.69 -0.08", "O 1.84 0.73 1.52", "O 1.79 0.68 -1.59", "O 0.04 -1.10 1.45", "O -2.33 -1.58 -0.10", "O 0.00 -1.18 -1.63", "O -2.94 0.70 1.51", "O -2.94 0.71 -1.66", "Sn -1.53 2.20 1.57", "Sn -1.52 2.21 -1.70", "Sn -3.92 -0.22 -0.08"], "next_state_found": {"method": "HSE06", "higher_by_eV": {"HSE06": 0.05}, "net_spin_μB": 1, "structure": "One Ga lies on a 6-fold site of Sn, with 6 O at 1.87 to 2.24 Å and 1 H at 2.34 Å. One H lies between the sites, with 1 O at 0.98 Å. Those two atoms are 2.34 Å apart. Its largest moments, in μB, are 0.92 on O."}}, {"method": "HSE06", "charge": 0, "stable_for_fermi_levels_eV": [0.27, 2.84], "net_spin_μB": 0, "structure": "One Ga lies on a 6-fold site of Sn, with 6 O at 1.89 to 2.27 Å and 1 H at 2.37 Å. One H lies between the sites, with 1 O at 0.97 Å. Those two atoms are 2.37 Å apart.", "energy_eV": {"HSE06": 2228.357}, "of_which_Kumagai_Oba_correction_eV": 0, "nearest_atoms": ["Ga 1.14 -0.30 0.00", "H -1.14 0.30 0.00", "O -0.62 1.13 0.00", "O 2.44 -1.68 0.00", "O 1.85 0.72 -1.53", "O 1.85 0.72 1.53", "O 0.06 -1.09 1.52", "O 0.06 -1.09 -1.52", "O -2.32 -1.56 0.00", "O -2.90 0.75 1.59", "O -2.90 0.75 -1.59", "Sn -1.48 2.25 1.64", "Sn -1.48 2.25 -1.64", "Sn -3.87 -0.19 0.00"], "next_state_found": {"method": "HSE06", "higher_by_eV": {"HSE06": 0.08}, "net_spin_μB": 0, "structure": "One H lies between the sites, with 1 O at 0.97 Å. One Ga lies on a 6-fold site of Sn, with 6 O at 1.91 to 2.24 Å and 1 H at 2.41 Å. Those two atoms are 2.41 Å apart."}}], "search": {"charges_tried": [-2, -1, 0, 1, 2], "r2SCAN_relaxations_in_the_small_cell": 288, "r2SCAN_relaxations_in_the_main_cell": 21, "HSE06_relaxations": 17}, "host_crystal": {"lattice": "relaxed in r²SCAN", "primitive_cell_Å": ["0.0000 0.0000 3.2003", "4.7600 0.0000 0.0000", "0.0000 4.7600 0.0000"], "atoms_Å": ["Sn 0.0000 0.0000 0.0000", "Sn 2.3800 2.3800 1.6002", "O 1.4560 1.4560 0.0000", "O 3.3040 3.3040 0.0000", "O 0.9240 3.8361 1.6002", "O 3.8361 0.9240 1.6002"], "static_permittivity_in_r2SCAN_xx_yy_zz": [11.9, 11.9, 9.6], "supercells": {"small": {"atoms": 72, "nearest_image_Å": 9.6}, "main": {"atoms": 120, "nearest_image_Å": 12.4, "matrix": [[-2, 2, -1], [2, -1, -2], [-2, -2, 1]], "k_point": [0.188, -0.23, 0.25]}, "large": {"atoms": 288, "nearest_image_Å": 16.5}}}, "run_times": ["search of many r²SCAN relaxations, four at a time, in the small cell, 8 runs (72 to 73 atoms): 612 to 1,324 s each on 16 vCPUs (AMD EPYC).", "r²SCAN relaxation, in the main cell, 22 runs: 39 to 188 s each on 8 vCPUs (AMD EPYC).", "HSE06 band edges, in the primitive cell (6 atoms): 9 s on 32 vCPUs (AMD EPYC).", "r²SCAN band edges, in the primitive cell, 2 runs (6 atoms): 8 s each on 32 vCPUs (AMD EPYC).", "HSE06 relaxation, in the main cell, 18 runs: 6 to 18 s each on one H100.", "r²SCAN relaxation, in the large cell, 4 runs: 4 to 9 s each on one H100.", "PBE0 relaxation, in the main cell, 4 runs: 5 to 9 s each on one H100.", "PBE0 band edges, in the primitive cell (6 atoms): 8 s on 32 vCPUs (AMD EPYC)."]}